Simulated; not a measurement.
{"formula": "Ti3Ag", "space_group": "Pm-3n", "property": "magnetic ground state among collinear orders", "method": {"name": "r²SCAN", "program": "dft", "known_error": "On metals with no moment on V to Ni or in an f shell in our tests, it told rightly whether a magnet has a net moment or is an antiferromagnet in 4 of 7, gave moments to 7 of 18 that have no magnetic order, and made weak magnets' moments several times too large. Its competing phases and elements may have used any of our builds. Put on one zero, their energies agreed within 0.13 meV per atom in nine of ten, but about one magnetic run in fifty ended in another state."}, "notes": ["The moments are spins alone, and a site's is that within a sphere whose radius is about 0.4 of its atom's shortest bond."], "caution": "Some of these results are doubtful; see the notes after them.", "structure": {"cell": {"a": 5.127}, "sites": [["Ti", "6c", 0.25, 0, 0.5], ["Ag", "2a", 0, 0, 0]], "relaxed_in": "r²SCAN", "starting_structure": "a calculated one from the Alexandria database"}, "values": {"magnetic_order": "antiferromagnetic", "kind_of_order_is_decided_in_this_method": true, "net_moment_μB_per_formula_unit": 0.0, "site_moments_μB": {"Ti": [0.4, -0.4]}, "list_of_orders": [{"order": "spins opposed in half of the Ti–Ti pairs at 2.56 Å and all at 3.13 Å (0.4 μB on only 2/3 of the Ti)", "energy_meV_per_magnetic_atom": -5.8}, {"order": "the ground state's order (spins opposed in half of the Ti–Ti pairs at 2.56 Å and half at 3.13 Å)", "energy_meV_per_magnetic_atom": -4.3}, {"order": "spins opposed in half of the Ti–Ti pairs at 2.56 Å and none at 3.13 Å (0.4 μB on only 2/3 of the Ti)", "energy_meV_per_magnetic_atom": -3.8}, {"order": "no moments", "energy_meV_per_magnetic_atom": 0}]}, "ground_state": {"method": "r²SCAN", "program": "dft", "energy_above_hull_meV_per_atom": 58}, "notes_on_the_results": {"notes": ["By their coarse meshes of k-points, the list's energies can be several meV off.", "Spins are opposed in half of the Ti–Ti pairs at 2.56 Å and in half at 3.14 Å. The spins form (111) layers 1.5 Å apart, two up and two down. DFT often gives a metal weak moments that the real one lacks, so this one's may not be real.", "This is the lowest state found from 11 collinear starts. The list's distances and energies, per Ti, are from rougher runs with fewer k-points, on the structure relaxed from parallel spins. With the two compared states relaxed and with the full k-points, this state lies 6.6 meV per Ti below the state without moments. The order that is lowest in the list ends 0.8 meV per Ti above this one. The list leaves out further states, from +1.4 up.", "In its magnetic order, a distortion shifts atoms by up to 0.02 Å, which is averaged out in the structure that is given."]}}